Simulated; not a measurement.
{"formula": "AgInW2O8", "space_group": "P2/c", "property": "dielectric response", "method": {"name": "r²SCAN perturbation theory, at 0 K", "program": "dft", "known_error": "In our tests against measurements, in r²SCAN, electronic permittivities under 5, in transition metals' compounds, were typically 10% off (4 crystals), and static ones under 20 were 4% off (85, mostly measured at room temperature)."}, "notes": ["The indices and the reflectance, at normal incidence, hold well below the gap and above the vibrations, and the polarisability is by Clausius and Mossotti's relation. A single permittivity is a mean over directions, and the single index and the reflectance follow from the mean electronic permittivity. The principal indices are listed lowest first, and the birefringence is their spread.", "Tensors have x along a and y in the plane of a and b, and a Born tensor is that of the atom at its site's listed position, with a row for each direction of the field. An element's sites are numbered in the structure's order.", "The listed frequencies are harmonic, at Γ and transverse, with each degenerate set given once. Stability away from Γ wasn't calculated.", "The values leave out spin–orbit coupling.", "The remaining notes are on the crystal's structure and ground state.", "r²SCAN puts Cu's and Ag's filled d levels too high, so such a compound's gap is typically 0.8 to 1.5 eV too narrow, and can close."], "caution": "Some of these results are doubtful; see the notes after them.", "values": {"static_permittivity": 13.7, "electronic_permittivity": 4.98, "ionic_permittivity": 8.76, "refractive_index": 2.23, "principal_refractive_indices": [2.17, 2.217, 2.305], "birefringence": 0.135, "reflectance_below_the_gap": 0.145, "electronic_polarisability_Å3_per_formula_unit": 20.6, "static_permittivity_tensor": [[11.3, 0, 1.4], [0, 12.8, 0], [1.4, 0, 17.1]], "electronic_permittivity_tensor": [[5.02, 0, 0.18], [0, 4.71, 0], [0.18, 0, 5.21]], "born_charges_e": [{"site": "Ag", "mean": 1.39, "tensor": [[1.66, 0, -0.1], [0, 1.26, 0], [-0.09, 0, 1.26]]}, {"site": "In", "mean": 4.01, "tensor": [[4.48, 0, 0.03], [0, 3.8, 0], [0.12, 0, 3.73]]}, {"site": "W", "mean": 6.01, "tensor": [[5.04, -0.53, 0.08], [-0.79, 5.76, 0], [0.44, -0.66, 7.24]]}, {"site": "O1", "mean": -1.62, "tensor": [[-1.69, -0.81, -0.5], [-1.03, -1.84, -0.47], [-0.82, -0.39, -1.34]]}, {"site": "O2", "mean": -2.23, "tensor": [[-1.4, -0.2, 0.49], [-0.11, -1.96, -1.11], [0.67, -1.38, -3.33]]}, {"site": "O3", "mean": -2.42, "tensor": [[-2.26, 0.45, 0.84], [0.49, -1.93, 0.44], [0.79, 0.71, -3.06]]}, {"site": "O4", "mean": -2.44, "tensor": [[-2.76, 1.36, -0.89], [1.48, -2.56, 0.61], [-1.1, 0.65, -2.0]]}], "infrared_active_frequencies_cm-1": [65, 76, 102, 118, 131, 134, 168, 176, 180, 223, 229, 240, 251, 257, 268, 277, 325, 326, 371, 396, 434, 461, 491, 508, 511, 582, 593, 674, 701, 727, 770, 910, 928], "permittivity_that_each_adds": [0.01, 0.18, 0.48, 0.66, 0.11, 0.47, 0.25, 0.04, 0.11, 0.06, 0.02, 0.31, 1.26, 0.01, 1.25, 0.0, 0.16, 0.68, 0.02, 0.12, 0.36, 0.07, 0.15, 0.04, 0.45, 0.56, 0.26, 0.2, 0.01, 0.33, 0.03, 0.05, 0.04], "other_optical_frequencies_cm-1": [58, 63, 72, 77, 97, 105, 120, 134, 153, 165, 170, 182, 206, 232, 238, 253, 269, 286, 292, 321, 351, 367, 395, 416, 448, 465, 491, 535, 608, 637, 685, 704, 778, 826, 914, 947], "highest_polar_longitudinal_frequency_cm-1": 947}, "structure": {"cell": {"a": 10.271, "b": 5.84, "c": 5.039, "beta": 90.84}, "sites": [["Ag", "2e", 0, 0.186, 0.25], ["In", "2f", 0.5, 0.1858, 0.25], ["W", "4g", 0.2597, 0.3223, 0.7549], ["O", "4g", 0.1476, 0.1319, 0.6197], ["O", "4g", 0.1714, 0.4051, 0.0622], ["O", "4g", 0.369, 0.3961, 0.4514], ["O", "4g", 0.3847, 0.1234, 0.8963]], "relaxed_in": "r²SCAN", "starting_structure": "a calculated one from the Materials Project"}, "ground_state": {"method": "r²SCAN", "program": "dft", "energy_above_hull_meV_per_atom": 0, "magnetic_order": "none"}, "notes_on_the_results": {"notes": ["The k-mesh may be coarse for the vibrations. It wasn't refined further, since a small error in their forces would change the static permittivity by under 4%.", "Of the 8.76 that the ions add to the mean permittivity, 1.26 comes from the vibration at 251 cm⁻¹ (kinetic energy 81% O and 13% W) and 1.25 from that at 268 cm⁻¹ (80% O and 18% W). The lowest vibration that adds 0.1 or more is at 76 cm⁻¹ (82% Ag), and adds 0.18. The polar vibrations' mean frequency, weighted by what each adds and taken over inverse squares, is 194 cm⁻¹.", "The lowest optical vibration's kinetic energy is 70% W and 24% O, and the highest one's 92% O.", "The structure's symmetry forbids piezoelectricity."]}, "run_times": {"this_property": ["r²SCAN DFPT Γ-point phonons, permittivity and Born charges with their ground state (24 atoms, 48 k-points, further k-points of its own for the field's response): 87 s on 16 vCPUs (AMD EPYC)."]}}